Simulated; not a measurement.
{"formula": "Ni3PdSi4", "space_group": "P2_1/m", "property": "shifts of the vibrations at Γ with pressure", "method": {"name": "harmonic modes at Γ, from force constants by perturbation theory in r²SCAN, in cells with 2% less and more volume, with the shape and atoms relaxed", "program": "The DFT code, with our own scripts for the modes and their slopes", "known_error": "In our only test on a metal, Sb, the slope was nearly twice the measured one, while in 14 insulators without moments, half of 62 measured slopes, all under 10 cm⁻¹ per GPa, were met within 0.4."}, "notes": ["A Grüneisen parameter is −d ln ν/d ln V, and a slope is that times the frequency over the bulk modulus, both at zero pressure and 0 K.", "In our tests, two codes' Grüneisen parameters differed by up to 0.15 for lines above 170 cm⁻¹, and mostly by up to 0.4 for those from 90 to 150, and none under 90 was compared. For a line near 90 cm⁻¹ that pressure softens fast, they were −5.9 and −4.4.", "The cell's angles change too, so the axes' changes needn't add up to the volume's.", "The k-points can move a metal's low modes far: in our tests a denser mesh raised one by half in one metal, and made a large imaginary one real in another."], "caution": "Some of these results are doubtful; see the notes after them.", "structure": {"cell": {"a": 5.247, "b": 3.362, "c": 11.474, "beta": 90.28}, "sites": [["Ni", "2e", 0.0026, 0.25, 0.3509], ["Ni", "2e", 0.5063, 0.25, 0.4103], ["Ni", "2e", 0.5079, 0.25, 0.9006], ["Pd", "2e", 0.0063, 0.25, 0.8412], ["Si", "2e", 0.1786, 0.25, 0.5395], ["Si", "2e", 0.2023, 0.25, 0.0392], ["Si", "2e", 0.6615, 0.25, 0.2203], ["Si", "2e", 0.6766, 0.25, 0.6979]], "relaxed_in": "r²SCAN", "starting_structure": "an ordered model of a disordered alloy, made by putting other elements into a structure from the Materials Project or the Crystallography Open Database and relaxing it with the learned potential PET-OMat"}, "values": {"highest_mode_slope_cm-1_per_GPa": 3.5, "highest_mode_gruneisen_parameter": 1.47, "least_gruneisen_parameter_of_modes_from_50_cm-1": 1.2, "modes": [{"frequency_cm-1": 88, "symmetry": "Bg", "allowed_in": "Raman", "gruneisen_parameter": 1.2, "slope_cm-1_per_GPa": 0.6, "kinetic_energy_and_motion": "Pd 53%, Ni 26%, Si 21%"}, {"frequency_cm-1": 106, "symmetry": "Au", "allowed_in": "infrared", "gruneisen_parameter": 1.7, "slope_cm-1_per_GPa": 1.0, "kinetic_energy_and_motion": "Ni 54%, Si 25%, Pd 22%"}, {"frequency_cm-1": 112, "symmetry": "Ag", "allowed_in": "Raman", "gruneisen_parameter": 1.4, "slope_cm-1_per_GPa": 0.9, "kinetic_energy_and_motion": "Pd 46%, Ni 34%, Si 20%"}, {"frequency_cm-1": 118, "symmetry": "Bu", "allowed_in": "infrared", "gruneisen_parameter": 1.4, "slope_cm-1_per_GPa": 0.9, "kinetic_energy_and_motion": "Ni 58%, Si 22%, Pd 20%"}, {"frequency_cm-1": 142, "symmetry": "Au", "allowed_in": "infrared", "gruneisen_parameter": 2.2, "slope_cm-1_per_GPa": 1.8, "kinetic_energy_and_motion": "Ni 60%, Pd 35%"}, {"frequency_cm-1": 146, "symmetry": "Bg", "allowed_in": "Raman", "gruneisen_parameter": 2.4, "slope_cm-1_per_GPa": 2.0, "kinetic_energy_and_motion": "Ni 48%, Pd 36%, Si 17%"}, {"frequency_cm-1": 155, "symmetry": "Bg", "allowed_in": "Raman", "gruneisen_parameter": 1.8, "slope_cm-1_per_GPa": 1.6, "kinetic_energy_and_motion": "Ni 83%, Si 16%"}, {"frequency_cm-1": 157, "symmetry": "Bu", "allowed_in": "infrared", "gruneisen_parameter": 1.9, "slope_cm-1_per_GPa": 1.7, "kinetic_energy_and_motion": "Pd 57%, Ni 29%"}, {"frequency_cm-1": 159, "symmetry": "Ag", "allowed_in": "Raman", "gruneisen_parameter": 1.8, "slope_cm-1_per_GPa": 1.6, "kinetic_energy_and_motion": "Pd 66%, Ni 21%"}, {"frequency_cm-1": 163, "symmetry": "Au", "allowed_in": "infrared", "gruneisen_parameter": 2.8, "slope_cm-1_per_GPa": 2.6, "kinetic_energy_and_motion": "Ni 81%"}, {"frequency_cm-1": 165, "symmetry": "Ag", "allowed_in": "Raman", "gruneisen_parameter": 2.0, "slope_cm-1_per_GPa": 1.9, "kinetic_energy_and_motion": "Ni 60%, Pd 21%, Si 19%"}, {"frequency_cm-1": 172, "symmetry": "Bu", "allowed_in": "infrared", "gruneisen_parameter": 1.76, "slope_cm-1_per_GPa": 1.7, "kinetic_energy_and_motion": "Ni 80%, Si 19%"}, {"frequency_cm-1": 176, "symmetry": "Ag", "allowed_in": "Raman", "gruneisen_parameter": 1.57, "slope_cm-1_per_GPa": 1.6, "kinetic_energy_and_motion": "Ni 63%, Pd 25%"}, {"frequency_cm-1": 180, "symmetry": "Bg", "allowed_in": "Raman", "gruneisen_parameter": 3.02, "slope_cm-1_per_GPa": 3.1, "kinetic_energy_and_motion": "Ni 86%"}, {"frequency_cm-1": 196, "symmetry": "Bu", "allowed_in": "infrared", "gruneisen_parameter": 1.35, "slope_cm-1_per_GPa": 1.5, "kinetic_energy_and_motion": "Ni 64%, Si 35%"}, {"frequency_cm-1": 212, "symmetry": "Ag", "allowed_in": "Raman", "gruneisen_parameter": 1.21, "slope_cm-1_per_GPa": 1.5, "kinetic_energy_and_motion": "Ni 74%, Si 22%"}, {"frequency_cm-1": 213, "symmetry": "Bu", "allowed_in": "infrared", "gruneisen_parameter": 1.38, "slope_cm-1_per_GPa": 1.7, "kinetic_energy_and_motion": "Ni 73%, Si 25%"}, {"frequency_cm-1": 218, "symmetry": "Bu", "allowed_in": "infrared", "gruneisen_parameter": 1.55, "slope_cm-1_per_GPa": 1.9, "kinetic_energy_and_motion": "Pd 39%, Si 39%, Ni 22%"}, {"frequency_cm-1": 222, "symmetry": "Ag", "allowed_in": "Raman", "gruneisen_parameter": 1.78, "slope_cm-1_per_GPa": 2.2, "kinetic_energy_and_motion": "Ni 79%, Si 20%"}, {"frequency_cm-1": 236, "symmetry": "Ag", "allowed_in": "Raman", "gruneisen_parameter": 1.5, "slope_cm-1_per_GPa": 2.0, "kinetic_energy_and_motion": "Ni 64%, Si 30%"}, {"frequency_cm-1": 245, "symmetry": "Ag", "allowed_in": "Raman", "gruneisen_parameter": 1.7, "slope_cm-1_per_GPa": 2.4, "kinetic_energy_and_motion": "Ni 75%"}, {"frequency_cm-1": 254, "symmetry": "Bu", "allowed_in": "infrared", "gruneisen_parameter": 2.03, "slope_cm-1_per_GPa": 2.9, "kinetic_energy_and_motion": "Ni 50%, Si 47%; stretches Ni–Si"}, {"frequency_cm-1": 258, "symmetry": "Ag", "allowed_in": "Raman", "gruneisen_parameter": 1.99, "slope_cm-1_per_GPa": 2.9, "kinetic_energy_and_motion": "Si 56%, Ni 41%; stretches Ni–Si"}, {"frequency_cm-1": 286, "symmetry": "Au", "allowed_in": "infrared", "gruneisen_parameter": 1.78, "slope_cm-1_per_GPa": 2.9, "kinetic_energy_and_motion": "Si 94%"}, {"frequency_cm-1": 290, "symmetry": "Bu", "allowed_in": "infrared", "gruneisen_parameter": 1.9, "slope_cm-1_per_GPa": 3.1, "kinetic_energy_and_motion": "Si 61%, Ni 36%; stretches Ni–Si"}, {"frequency_cm-1": 292, "symmetry": "Bg", "allowed_in": "Raman", "gruneisen_parameter": 1.85, "slope_cm-1_per_GPa": 3.1, "kinetic_energy_and_motion": "Si 90%"}, {"frequency_cm-1": 292, "symmetry": "Bu", "allowed_in": "infrared", "gruneisen_parameter": 1.94, "slope_cm-1_per_GPa": 3.2, "kinetic_energy_and_motion": "Si 56%, Ni 37%; stretches Ni–Si"}, {"frequency_cm-1": 302, "symmetry": "Ag", "allowed_in": "Raman", "gruneisen_parameter": 2.13, "slope_cm-1_per_GPa": 3.6, "kinetic_energy_and_motion": "Si 81%, Ni 17%"}, {"frequency_cm-1": 306, "symmetry": "Au", "allowed_in": "infrared", "gruneisen_parameter": 1.75, "slope_cm-1_per_GPa": 3.0, "kinetic_energy_and_motion": "Si 84%; stretches Ni–Si"}, {"frequency_cm-1": 306, "symmetry": "Bg", "allowed_in": "Raman", "gruneisen_parameter": 2.15, "slope_cm-1_per_GPa": 3.7, "kinetic_energy_and_motion": "Si 80%; stretches Ni–Si and Pd–Si"}, {"frequency_cm-1": 310, "symmetry": "Au", "allowed_in": "infrared", "gruneisen_parameter": 1.91, "slope_cm-1_per_GPa": 3.4, "kinetic_energy_and_motion": "Si 75%, Ni 21%; stretches Ni–Si"}, {"frequency_cm-1": 314, "symmetry": "Ag", "allowed_in": "Raman", "gruneisen_parameter": 1.97, "slope_cm-1_per_GPa": 3.5, "kinetic_energy_and_motion": "Si 87%; stretches Ni–Si"}, {"frequency_cm-1": 322, "symmetry": "Bg", "allowed_in": "Raman", "gruneisen_parameter": 2.0, "slope_cm-1_per_GPa": 3.7, "kinetic_energy_and_motion": "Si 88%; stretches Ni–Si"}, {"frequency_cm-1": 326, "symmetry": "Bu", "allowed_in": "infrared", "gruneisen_parameter": 1.83, "slope_cm-1_per_GPa": 3.4, "kinetic_energy_and_motion": "Si 89%; stretches Pd–Si and Ni–Si"}, {"frequency_cm-1": 330, "symmetry": "Au", "allowed_in": "infrared", "gruneisen_parameter": 2.13, "slope_cm-1_per_GPa": 4.0, "kinetic_energy_and_motion": "Si 78%, Ni 21%; stretches Ni–Si"}, {"frequency_cm-1": 332, "symmetry": "Bg", "allowed_in": "Raman", "gruneisen_parameter": 2.26, "slope_cm-1_per_GPa": 4.3, "kinetic_energy_and_motion": "Si 76%, Ni 24%; stretches Ni–Si"}, {"frequency_cm-1": 335, "symmetry": "Ag", "allowed_in": "Raman", "gruneisen_parameter": 1.89, "slope_cm-1_per_GPa": 3.6, "kinetic_energy_and_motion": "Si 83%; stretches Ni–Si and Pd–Si"}, {"frequency_cm-1": 348, "symmetry": "Ag", "allowed_in": "Raman", "gruneisen_parameter": 1.75, "slope_cm-1_per_GPa": 3.5, "kinetic_energy_and_motion": "Si 85%; stretches Ni–Si"}, {"frequency_cm-1": 351, "symmetry": "Bu", "allowed_in": "infrared", "gruneisen_parameter": 1.5, "slope_cm-1_per_GPa": 3.0, "kinetic_energy_and_motion": "Si 84%, Ni 16%; stretches Ni–Si"}, {"frequency_cm-1": 376, "symmetry": "Ag", "allowed_in": "Raman", "gruneisen_parameter": 1.61, "slope_cm-1_per_GPa": 3.4, "kinetic_energy_and_motion": "Si 76%, Ni 22%; stretches Ni–Si"}, {"frequency_cm-1": 377, "symmetry": "Bu", "allowed_in": "infrared", "gruneisen_parameter": 1.61, "slope_cm-1_per_GPa": 3.5, "kinetic_energy_and_motion": "Si 81%; stretches Ni–Si and Pd–Si"}, {"frequency_cm-1": 384, "symmetry": "Ag", "allowed_in": "Raman", "gruneisen_parameter": 1.52, "slope_cm-1_per_GPa": 3.3, "kinetic_energy_and_motion": "Si 91%; stretches Ni–Si and Pd–Si"}, {"frequency_cm-1": 392, "symmetry": "Bu", "allowed_in": "infrared", "gruneisen_parameter": 1.47, "slope_cm-1_per_GPa": 3.3, "kinetic_energy_and_motion": "Si 82%, Ni 17%; stretches Ni–Si"}, {"frequency_cm-1": 411, "symmetry": "Ag", "allowed_in": "Raman", "gruneisen_parameter": 1.46, "slope_cm-1_per_GPa": 3.4, "kinetic_energy_and_motion": "Si 92%; stretches Ni–Si and Pd–Si"}, {"frequency_cm-1": 415, "symmetry": "Bu", "allowed_in": "infrared", "gruneisen_parameter": 1.47, "slope_cm-1_per_GPa": 3.5, "kinetic_energy_and_motion": "Si 89%; stretches Ni–Si and Pd–Si"}], "bulk_modulus_GPa": 176, "percent_change_of_axes_for_1_percent_of_volume": {"a": 0.3, "b": 0.33, "c": 0.38}}, "ground_state": {"method": "r²SCAN", "program": "dft", "energy_above_hull_meV_per_atom": 32, "magnetic_order": "none"}, "notes_on_the_results": {"notes": ["If it's really a metal, free electrons largely hide the infrared lines.", "A separate calculation of its harmonic spectrum, by frozen waves, found no imaginary mode at its own wavevectors."]}, "run_times": {"this_property": ["r²SCAN relaxation in a fixed cell, 9 runs (16 atoms, 420 k-points): from 23 s (1 step) to 53 s (3 steps) on 16 vCPUs (AMD EPYC), summing to 5.3 min.", "r²SCAN DFPT Γ-point phonons with their ground state, 3 runs (16 atoms, 420 k-points): 92 min to 2.1 h each on 16 vCPUs (AMD EPYC), summing to 5.3 h.", "Together these used 86 vCPU-hours."]}}